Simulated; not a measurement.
{"formula": "Sr2CuF6", "space_group": "Pba2", "property": "refractive index and optical absorption", "method": {"name": "r²SCAN by independent particles, moved to HSE06's gap, without excitons, local fields, phonons or spin–orbit coupling", "program": "dft", "known_error": "We have no test on magnets, and in our tests on 54 other crystals with direct gaps over 1.2 eV, it missed the refractive index measured below the gap by 3% on average."}, "notes": ["The onsets share the error of HSE06's gap. In our tests on 44 magnetic insulators of 3d metals, HSE06 missed the measured gap, mostly an edge of absorption, by 0.7 eV on average, and was usually too wide.", "The remaining notes are on the crystal's structure and ground state.", "r²SCAN can choose the wrong magnetic order, or give one to a crystal that really has none."], "caution": "Some of these results are doubtful; see the notes after them.", "values": {"refractive_index_at_long_wavelengths": 1.45, "electronic_permittivity": 2.1, "refractive_index_at_589_nm": 1.45, "refractive_index_at_589_nm_by_polarisation": {"along a": 1.45, "along b": 1.45, "along c": 1.46}, "birefringence_at_long_wavelengths": 0.016, "birefringence_at_589_nm": 0.017, "abbe_number": 92, "onset_of_direct_absorption_at_1_per_μm_eV": 4.58, "onset_above_band_gap_eV": 0.02, "onset_of_direct_absorption_at_10_per_μm_eV": 7.91, "direct_absorption_at_589_nm_per_μm": 0, "efficiency_of_an_ideal_solar_cell_0.5_μm_thick_by_direct_absorption_percent": 0.0}, "structure": {"cell": {"a": 5.654, "b": 5.812, "c": 16.415}, "sites": [["Sr", "2a", 0, 0, 0], ["Sr", "2a", 0, 0, 0.3224], ["Sr", "2b", 0, 0.5, 0.4985], ["Sr", "2b", 0, 0.5, 0.8239], ["Cu", "2a", 0, 0, 0.6612], ["Cu", "2b", 0, 0.5, 0.1612], ["F", "4c", 0.1506, 0.187, 0.5812], ["F", "4c", 0.1512, 0.8135, 0.7413], ["F", "4c", 0.1651, 0.3324, 0.2416], ["F", "4c", 0.1656, 0.3327, 0.0808], ["F", "4c", 0.2426, 0.7485, 0.4105], ["F", "4c", 0.2489, 0.2444, 0.9119]], "relaxed_in": "r²SCAN", "starting_structure": "a calculated one from the Alexandria database"}, "ground_state": {"method": "r²SCAN", "program": "dft", "energy_above_hull_meV_per_atom": 40, "magnetic_order": "ferromagnetic", "kind_of_order_is_decided_in_this_method": false}, "notes_on_the_results": {"notes": ["Every transition is moved up by 3.29 eV, which makes the least direct gap 4.55 eV, as in HSE06. That is also its band gap.", "The transition across r²SCAN's least direct gap, at Γ, is forbidden or nearly so: its Kane energy 2|p|²/m is under 0.01 eV. No transition at that point up to 3.0 eV higher has a mean Kane energy of 1 eV.", "Some polarisation reaches 1 per μm at 4.55 eV, and at 4.64 eV all of them do, a spread of 0.08 eV. By axis, it is first reached at 4.58 eV along a, 4.64 eV along b and 4.55 eV along c.", "Up to 12 eV, the mean ε₂, smoothed by 0.1 eV, has peaks of 0.41 at 8.0 eV, 0.67 at 8.8 eV and 0.77 at 9.4 eV.", "The shift exceeds the gap that it corrects, so the strength of the absorption near the edge is uncertain. Where that absorption is strong, the index is uncertain too, even at long wavelengths. In a magnet one shift for all transitions is crude, and those within an ion's own shell, which colour many such crystals, are missing.", "The remaining notes are on the crystal's structure and ground state.", "The crystal's relaxation began in space group P-4b2 with 36 atoms in the primitive cell, and didn't keep that symmetry.", "Another structure of this formula, a measured one (COD 1534087) in space group Cmce, lies 38 meV per atom below the crystal.", "The magnetic order is undecided, since the lowest states are too close to rank with confidence.", "Without a U, the gap in r²SCAN of a compound with moments on an open d shell can be several times too narrow."]}, "run_times": {"this_property": ["HSE06 single point with band energies (36 atoms, 18 k-points, bands at 6 k-points, spin-polarised): 1.7 min on 32 vCPUs (Intel Xeon).", "r²SCAN single point with independent-particle optics (36 atoms, 80 k-points, 40-point k-mesh for the optics, 317 bands, k·p interpolation between the k-points, spin-polarised): 5.0 min on 16 vCPUs (Intel Xeon).", "r²SCAN single point with independent-particle optics (36 atoms, 80 k-points, 1 k-point for the optics, 87 empty bands, spin-polarised): 2.5 min on 16 vCPUs (AMD EPYC).", "Together these used 2.9 vCPU-hours."]}}